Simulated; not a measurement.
{"formula": "Ca2PdZn4Ga3", "space_group": "P-4m2", "property": "orbital make-up of the electronic states", "method": {"name": "r²SCAN, with Löwdin's projections of the states", "program": "our DFT code", "known_error": "In our tests on 61 crystals, our DFT code and VASP agreed within 0.05 eV on a centre and 1 point on a share nine times in ten, but another choice of orbitals often changes a share by 10 to 60% of itself, and typically moves a centre by 0.1 eV, or by 0.3 for an early metal's d and 0.7 for a metal's p."}, "notes": ["Our DFT code projects the states on free atoms' orbitals, made orthogonal by Löwdin's method, and our own script averages over energy, so counts and shares are approximate.", "A shell's centre is the mean energy of the middle 80% of its filled states, over all its element's atoms, and its marks are the means around their 10% and 90% points. Its count includes its share of the bonds, so a formally empty shell has one too.", "In our tests against measurement (in arXiv:1505.05245 and arXiv:2007.11150), r²SCAN put the d states of Zn and Cd 1.6 to 3.2 eV too high.", "Energies are from the Fermi level, and states are counted down to −12 eV, or −17 for Zn 3d, Ga 4s and Ga 4p. A shell may have gaps between its marks, so its centre is a mean and needn't be a level. Weight in a distant band can pull a mark far out, and the centre too.", "Densities of states are of both spins, and are converged to about 5%, except beside narrow peaks and in dips. Those at the Fermi level are averaged over about 0.1 eV, so beside a steep edge they take in its tail.", "The rest of the states lies in shells that aren't named, such as most elements' outer s, or in no orbital, as between the atoms. Most metals' empty p shells aren't projected on, so their neighbours' counts and shares take in part of that weight.", "The empty d shell of Ca is projected on for the shares, and not for the counts.", "The d shell of Ca is wide enough to take in part of the neighbours' states, so its weight at the Fermi level can be too high."], "values": {"filled_shells": {"Pd 4d": {"electrons_per_atom": 9.5, "centre_eV": -3.05, "lower_mark_eV": -4.6, "upper_mark_eV": -1.8}, "Zn 3d": {"electrons_per_atom": 10.0, "centre_eV": -7.53, "lower_mark_eV": -7.9, "upper_mark_eV": -7.2}, "Ga 4s": {"electrons_per_atom": 1.6, "centre_eV": -6.47, "lower_mark_eV": -8.9, "upper_mark_eV": -2.0}, "Ga 4p": {"electrons_per_atom": 3.3, "centre_eV": -2.52, "lower_mark_eV": -6.3, "upper_mark_eV": -0.5}}, "states_at_the_fermi_level_per_eV_per_atom": 0.36, "mean_states_per_eV_per_atom_in_ranges_from_the_fermi_level": {"−1.5 to 0 eV": 0.41, "−0.3 to 0 eV": 0.34, "0 to 0.3 eV": 0.41, "0 to 1.5 eV": 0.33}, "shares_at_the_fermi_level_percent": {"Ga 4p": 46, "Ca 3d": 22, "Pd 4d": 7, "Ga 4s": 3, "Zn 3d": 1, "the rest": 20}, "states_at_the_fermi_level_per_eV_per_atom_of_its_element": {"Ca 3d": 0.39, "Pd 4d": 0.24, "Zn 3d": 0.013, "Ga 4s": 0.039, "Ga 4p": 0.56}}, "structure": {"cell": {"a": 4.219, "c": 10.541}, "sites": [["Ca", "2g", 0, 0.5, 0.248], ["Pd", "1a", 0, 0, 0], ["Zn", "1c", 0.5, 0.5, 0.5], ["Zn", "1d", 0, 0, 0.5], ["Zn", "2g", 0, 0.5, 0.869], ["Ga", "1b", 0.5, 0.5, 0], ["Ga", "2g", 0, 0.5, 0.636]], "relaxed_in": "r²SCAN", "starting_structure": "a calculated one from the Alexandria database"}, "ground_state": {"method": "r²SCAN", "program": "our DFT code", "energy_above_hull_meV_per_atom": 52, "magnetic_order": "none"}, "notes_on_the_results": {"notes": ["Within 1.5 eV of the Fermi level the density of states, per eV and atom and averaged over about 0.1 eV, is highest (0.51) at the lower end of that range. Within 1.5 eV of the Fermi level it is lowest (0.22) at the upper end of that range."]}, "run_times": {"this_property": ["Our DFT code, r²SCAN single point with density of states, 2 runs (10 atoms, 324 k-points, 1,792-point k-mesh for the density of states): 32 to 36 s each on 16 vCPUs (AMD EPYC).", "Of these, the runs added for the analysis of the shells (methods run: r²SCAN) used 8.5 vCPU-minutes.", "Of these, the runs added for the analysis of the Fermi level (methods run: r²SCAN) used 9.6 vCPU-minutes.", "A calculation may also rest on runs that weren't added for it."]}}